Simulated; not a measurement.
{"formula": "MgCdTe2", "space_group": "P-4m2", "property": "point defect", "of": {"defect": "N on Te's site"}, "method": {"name": "r²SCAN+rVV10 supercell at one k-point, searched from several starting structures in PBEsol, corrected for its size, and set against HSE06's band edges", "program": "VASP 6.6.1, with our DFT code for the band edges and the permittivity, and pydefect 0.10.1 for the correction", "known_error": "Twenty-four acceptors' levels were 0.26 eV from measured ones on average, and mostly too deep; formation energies were 0.5 eV off for Schottky and Frenkel pairs, nearly all in halides, and a like calculation of neutral oxygen vacancies was 0.8 eV off."}, "notes": ["Charges from +3 to −1 were calculated, in a supercell of 48 atoms whose images lie 12.1 Å apart. There, at one mean-value k-point, away from Γ, VASP relaxed 16 defect structures with PBEsol, and then, with r²SCAN+rVV10, the best at each charge that the defect held. A relaxation stops, often at its first step in the second functional, once it is predicted to gain under 4 meV more in the first or 8 meV in the second, and that gain is counted. One that runs out of steps may have up to 50 meV left. The size correction (after Kumagai and Oba) uses a static permittivity of 8.6 to 8.7 by axis.", "Only the nearest neighbours are listed, so longer bonds may be left out.", "The remaining notes are on the crystal's structure and ground state.", "The gap in r²SCAN+rVV10 is typically 20 to 30% too narrow, by our tests.", "With spin–orbit coupling a gap in r²SCAN+rVV10 is usually too narrow, so it needn't be nearer the real one than the gap without."], "caution": "Some of these results are doubtful; see the notes after them.", "values": {"stable_charges": null, "transition_levels": null, "formation_energy_with_fermi_level_at_valence_band_top_eV": null, "formation_energy_with_fermi_level_in_mid_gap_eV": null}, "structure": {"cell": {"a": 4.589, "c": 6.454}, "sites": [["Mg", "1a", 0, 0, 0], ["Cd", "1c", 0.5, 0.5, 0.5], ["Te", "2g", 0, 0.5, 0.2445]], "relaxed_in": "r²SCAN+rVV10", "starting_structure": "a calculated one from the Materials Project"}, "ground_state": {"method": "r²SCAN+rVV10", "program": "our DFT code", "energy_above_hull_meV_per_atom": 3, "magnetic_order": "none"}, "notes_on_the_results": {"notes": ["The band edges are HSE06's, by our DFT code, 2.4 eV apart. Aligned by the mean electrostatic potential, HSE06's valence-band top lies 0.25 eV below r²SCAN+rVV10's, and its conduction-band bottom 0.11 eV above r²SCAN+rVV10's, whose gap is 2.00 eV with the supercell's settings. These values leave out spin–orbit coupling, which narrows the ground state's gap by 0.25 eV. Unless it is said below, a deep level stays put while those edges move, so its depth changes by that edge's shift.", "The defect's levels aren't settled, since at a charge of +3 the whole cell rearranged. Started from the same rearrangement, the perfect supercell gains nothing that matters in PBEsol, so the rearrangement is the defect's own, and reaches too far for this cell.", "The study goes on without counting those runs of the defect, so none of the numbers below is settled. That leaves no calculated state at a charge of +3, though one there may be stable. It may lie far lower, so any formation energy below may be far too high, and any charge beyond those that were calculated is a guess. As the Fermi level rises through the gap, the defect's charge goes from 0 to −1. (0/−1) lies 0.21 eV above the valence-band top and 2.16 eV below the conduction-band bottom: its hole traps itself on a single Te (one with 2 Cd and 2 Mg neighbours), though it is at the point of spreading. That comes from the closed shell's own orbital, counted from the band edge, which avoids the self-interaction that spreads such a carrier. This level moves with that edge, so HSE06's shift is no part of its depth. In our tests a carrier that spreads this far over its neighbours came out 0.2 to 0.3 eV too deep in a cell of the usual size. So this acceptor may really be shallow.", "At a charge of −1, it has 2 Mg at 2.03 Å and 2 Cd at 2.21 Å, where Te had 2 Mg at 2.78 Å and 2 Cd at 2.83 Å. At a charge of 0 the defect has the trapped hole. 46% of its orbital is on one Te, with 23% in all on three more Te, up to 4.6 Å away. The first Te's 2 bonds to Mg, of 2.79 to 2.91 Å, lengthen by 0.04 Å, and its 2 bonds to Cd, of 2.85 Å, lengthen by between 0.04 and 0.61 Å. The Te moves 0.28 Å relative to those neighbours.", "Formation energy, not settled: 2.18 eV with the Fermi level in mid-gap (3.15 eV at the valence-band top and 0.99 eV at the conduction-band bottom), under the conditions of growth that favour the defect most, with chemical potentials, counted from the elements at 0 K, of −1.03 eV for N and −1.03 eV for Te, in equilibrium with elemental Cd, N₂ gas at 1000 K and 1 bar and solid CdTe from the Materials Project. These energies put the crystal 3 meV per atom above its competing phases of other formulas, which is within the functional's error, so it is taken as level with them, which narrows the chemical potentials' range or fixes them.", "At a charge of 0 the defect can capture an electron from the conduction-band bottom, which frees 2.16 eV. Its luminescence isn't settled, since its levels aren't, so these numbers are only for information. The atoms then move, by 5.8 amu^½ Å in mass-weighted distance, and give 0.53 eV to phonons, so the emission peaks at 1.62 eV. Of that relaxation, 0.07 eV is the correction for the cell's size, mostly for the ions' polarisation beyond it. The motion and its forces are only those within the cell. By the forces that set off that motion, the phonons' mean energy is 15 meV, and so the Huang–Rhys factor is 36. That makes the band 0.21 eV wide at half its height in the cold, and 0.40 eV at 300 K. The two states' parabolas cross 1.2 eV up, which is the classical barrier to capture without light. Any error in HSE06's gap passes into these energies.", "At a charge of +3 at least one starting structure didn't settle, or rearranged the whole cell, and is left out.", "These further numbers aren't settled. A state at a charge of +3 isn't counted, since the whole cell rearranged. If it is counted, then by r²SCAN+rVV10's own states, at +3, +2, +1, 0 and −1, without the trapped one, the uncounted state at a charge of +3 misses being stable by 0.33 eV."]}, "run_times": {"this_property": ["Our DFT code, r²SCAN single point, 2 runs (4 atoms): 6 s (64 k-points) and 6 s (256 k-points) on 4 vCPUs (AMD EPYC).", "Our DFT code, r²SCAN single point with band energies, 3 runs (4 atoms): from 4 s (245 k-points, bands at 4 k-points) to 9 s (64 k-points, bands at 66 k-points) on 4 vCPUs, summing to 19 s.", "Our DFT code, HSE06 single point with band energies (4 atoms, 64 k-points, bands at 1 k-point): 11 s on 16 vCPUs (AMD EPYC).", "Our DFT code, r²SCAN DFPT Γ-point phonons, permittivity and Born charges with their ground state (4 atoms, 108 k-points, further k-points of its own for the field's response): 1.9 min on 4 vCPUs (Intel Xeon Platinum 8259CL).", "pydefect, finite-size charge corrections, 22 runs: 2 s each on 4 vCPUs, summing to 44 s.", "Its runs, timed or not, include those on the perfect crystal, and any on an element, but not those behind its hull of competing phases."]}}